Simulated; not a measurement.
{"formula": "GdPt4In", "space_group": "F-43m", "property": "electric field gradients and quadrupole couplings", "method": {"name": "r²SCAN", "program": "dft", "known_error": "These runs use the DFT code's usual PAW data, as the ground state did."}, "notes": ["The gradients are for atoms at rest. Vzz is the tensor's principal value of largest size.", "Spin–orbit coupling is left out, which can move the gradients at and beside Gd, Pt and In. In our tests it moved some heavy elements' by next to nothing, and Bi's in Bi₂Se₃ by over half.", "We haven't compared a gradient at Pt with measurement, so the known error doesn't cover it.", "The gradients are those of the magnetic state, whose order, uneven filling of the orbitals or slight distortion can give a site a gradient or an asymmetry that the structure's symmetry forbids. Where it makes a site's atoms differ, the largest is given.", "The remaining notes are on the crystal's structure and ground state.", "r²SCAN can choose the wrong magnetic order in a metal."], "caution": "The crystal's structure or ground state is in some doubt; see the notes after the results.", "structure": {"cell": {"a": 7.606}, "sites": [["Gd", "4a", 0, 0, 0], ["Pt", "16e", 0.6245, 0.6245, 0.6245], ["In", "4c", 0.25, 0.25, 0.25]], "relaxed_in": "r²SCAN", "starting_structure": "a calculated one from the Materials Project"}, "values": {"sites": {"Gd": {"Vzz_1e21_V_per_m2": 0.0}, "Pt": {"Vzz_1e21_V_per_m2": -30.8, "asymmetry": 0.0, "Vzz_axis": "along ⟨111⟩"}, "In": {"Vzz_1e21_V_per_m2": 0.0}}}, "ground_state": {"method": "r²SCAN", "program": "dft", "energy_above_hull_meV_per_atom": 9, "magnetic_order": "ferromagnetic", "kind_of_order_is_decided_in_this_method": false}, "notes_on_the_results": {"notes": ["Among the atoms of Pt, Vzz lies along 4 different directions.", "By Löwdin's projections in the DFT code, Pt's d orbitals hold 8.98 electrons, and dxy + dx²−y² − (dxz + dyz)/2 − dz² is +0.12, with z along the axis of Vzz. These counts move charge from anions to cations, so they compare only between sites with like neighbours, and to about 0.03 electron. A positive imbalance makes Vzz more positive, but uneven p orbitals, which aren't counted, often outweigh it.", "The gradient at Pt is what is left of large parts that cancel.", "The remaining notes are on the crystal's structure and ground state.", "The magnetic order is undecided, since the lowest states are too close to rank with confidence."]}, "run_times": {"this_property": ["r²SCAN single point with electric field gradients (6 atoms, 15×15×15 k-mesh, spin-polarised): 1.8 min on 4 vCPUs (Intel Xeon).", "r²SCAN single point with electric field gradients on a coarser k-mesh as a check (6 atoms, 12×12×12 k-mesh, spin-polarised): 1.7 min on 4 vCPUs (Intel Xeon).", "r²SCAN single point (6 atoms, 1,024 k-points, spin-polarised): 2.3 min on 4 vCPUs (AMD EPYC).", "Together these used 23 vCPU-minutes."]}}